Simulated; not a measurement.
{"formula": "CoRh5S8", "space_group": "F-43m", "property": "effective masses", "method": {"name": "r²SCAN without spin–orbit coupling or phonons, as the bare bands' conductivity masses, averaged over each edge's carriers at 300 K", "program": "The DFT code and BoltzTraP2 26.3.1", "known_error": "Our tests don't cover masses that fail their checks, or that are from a gap under 0.1 eV."}, "notes": ["Carrier masses, by BoltzTraP2 on the DFT code's bands in r²SCAN without spin–orbit coupling, whose gap is 0.09 eV. They are averaged over the carriers in all of a band edge's valleys at 300 K, with one relaxation time. Below, k is in the reciprocal axes of the conventional cell. The figures in these notes are only a guide, and aren't given as values.", "The remaining notes are on the crystal's structure and ground state.", "r²SCAN's large moments can open a gap in a chalcogenide or pnictide of Fe, Co or Ni that is really a metal, as FeSe is, though a real gap may also be over twice as wide.", "r²SCAN can choose the wrong magnetic order, or give one to a crystal that really has none."], "caution": "Some of these results are doubtful; see the notes after them.", "structure": {"cell": {"a": 9.83}, "sites": [["Co", "4a", 0, 0, 0], ["Rh", "4c", 0.25, 0.25, 0.25], ["Rh", "16e", 0.625, 0.625, 0.625], ["S", "16e", 0.3854, 0.3854, 0.3854], ["S", "16e", 0.8671, 0.8671, 0.8671]], "relaxed_in": "r²SCAN", "starting_structure": "a calculated one from the Alexandria database"}, "values": {"electron_mass_mₑ": null, "hole_mass_mₑ": null}, "ground_state": {"method": "r²SCAN", "program": "dft", "energy_above_hull_meV_per_atom": 48, "magnetic_order": "ferrimagnetic"}, "notes_on_the_results": {"notes": ["Electrons, whose edge lies at a point near k = (0.75, 0.25, 0.25): 1.67 mₑ in all directions. Their density-of-states mass, that of one band with both spins which would hold as many carriers as all their valleys do, is 6.79 mₑ. At the edge's own wavevector, the next band of its spin lies 0.25 eV higher. Among the states within 0.1 eV of the edge, that vertical distance falls to about 0.01 eV. The other spin's edge lies about 0.19 eV higher.", "Holes, whose edge lies at W: 0.69 mₑ in all directions. Their density-of-states mass, that of one band with both spins which would hold as many carriers as all their valleys do, is 1.32 mₑ. At the edge's own wavevector, the next band of its spin lies 0.19 eV lower. Among the states within 0.1 eV of the edge, that vertical distance falls to about 0.10 eV. The other spin's edge lies about 0.20 eV lower.", "With a gap under 0.1 eV the masses are unsure, since a slight error in the levels could close it, or change a light mass greatly.", "The remaining notes are on the crystal's structure and ground state.", "The ground state leaves out spin–orbit coupling, which is strong on Rh, and can change or remove the moments, and with them the order and any gap."]}, "run_times": {"this_property": ["r²SCAN single point with band energies, 2 runs (14 atoms, 6×6×6 k-mesh, spin-polarised): 33 s (bands at 1 k-point) and 52 s (bands at 16 k-points) on 4 vCPUs (Intel Xeon).", "r²SCAN single point with band energies, 5 runs (14 atoms, 6×6×6 k-mesh, spin-polarised): from 18 s (bands at 86 k-points) to 53 s (bands at 320 k-points) on 16 vCPUs (AMD EPYC), summing to 2.6 min.", "BoltzTraP2, band interpolation and Boltzmann transport (14 atoms, 13 bands, 551 irreducible k-points): 18 s on 4 vCPUs (Intel Xeon).", "Together these used 49 vCPU-minutes."]}}